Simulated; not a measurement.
{"title": "Diffusion of Si through TiC, by Ti vacancies", "series": ["Guests in TiC, on the Ti site", "Si in conducting carbides, on a metal's site"], "method": "Plane-wave PAW DFT in our DFT code, in a neutral periodic cell of the ideal crystal, of fixed size, at 0 K, with no zero-point energy or spin–orbit coupling. The learned potentials PET-MAD-S 1.6 and PET-OMat-S 1.0 proposed starting structures, and give none of the values. r²SCAN relaxed them with quicker settings: a 2×2×2 k-mesh, a smearing of 0.2 eV, coarser grids, larger cores for a host's late metals, and plane waves that fade out around 390 eV. r²SCAN's energies are single points at those structures, on a 6×6×6 mesh (interpolated from a coarser one) with that cutoff at 390 eV and a search for lower electronic and magnetic states, and are extrapolated from a smearing of 0.1 eV to none. PBEsol, RPBE and optB86b-vdW gave single points on the coarse mesh, with spin only where r²SCAN has moments and with those structures stretched to each one's own lattice, and take r²SCAN's correction for the mesh. HSE06 did likewise at r²SCAN's lattice, for r²SCAN's lowest form and highest saddle alone, though a hybrid on so coarse a mesh is unreliable in a conductor.", "search": "As the barrier was high, each potential led a search of its own. In the one that is kept, the potential found 106 forms and tried 272 paths between them. Over both, r²SCAN made 104 relaxations, screened the saddles that could matter by single points, and made 75 climbing-image elastic bands, from bent starts. No saddle's vibrations were calculated. The search allows one vacancy, within 5.6 Å of the guest, and at most one host atom on a wrong site, so it leaves out clusters of vacancies. This is diffusion through the perfect lattice, while in a real film grain boundaries are often much faster.", "definitions": "The migration barrier is the highest saddle of the lowest path found on which the guest can travel without end, over the defect's lowest form. The pair has to travel as a whole, so the vacancy must also get round the guest, or leave it and come back. A binding energy is positive where the two attract. The activation energies are the highest saddle over the lone guest on its site, with and without the cost of making the vacancy, and hold at low temperature while few guests are paired. But where a vacancy costs less than the binding energy, most guests on these sites are paired in equilibrium, so the one with equilibrium vacancies counts from the pair, and equals the migration barrier. Clusters aren't allowed for. A guest that prefers another sort of site has to pay that difference too. A removed host atom goes to a reservoir at either of two limits. Each is where the host meets that pure element (hexagonal close-packed Ti; diamond) or, if that comes first, where the other element's vacancies cost nothing. Each method has its own limits, which are named as in r²SCAN. These are outer bounds, which ignore antisites, the host's other compounds and any that the guest would form. A relaxation volume is by how much the defect would swell a free crystal, and directions are on the conventional cell's three axes.", "known_errors": "Against measurements, the main method's activation energies with equilibrium vacancies, taken at a pure element's chemical potential or midway between the two and not at these records' narrower limits, were 51% off on average (2.25 eV, and at worst 101% too high, for Mo in MoSi₂) for 10 cases in TiC, ZrC, NbC, NiAl, MoSi₂, TiSi₂, CoSi₂ and TiN, and 9 were too high. That misses our mark for the values. The other functionals erred alike. The cell's size and the search's limits explain a part. The rest, which wasn't tested, is probably that real samples are off stoichiometry, and diffuse by clusters of defects or along boundaries. So diffusion in a real film may be many decades faster. The barrier wasn't checked apart from the other terms. In tests, a final mesh 1.6 times as dense moved 9 barriers by 0.01 eV on average (0.4% of their size, and 0.03 eV at most), and 21 vacancies' formation energies by 0.03 eV on average (1.4% of their size, and 0.13 eV at most). Cells of twice the size moved 14 barriers by 0.09 eV on average (3.0% of their size, and 0.39 eV at most), and 12 vacancies' formation energies by 0.07 eV on average (2.3% of their size, and 0.29 eV at most). VASP in our DFT code's place moved 7 barriers by 0.01 eV on average (0.3% of their size, and 0.02 eV at most), and 4 vacancies' formation energies by 0.01 eV on average (0.3% of their size, and 0.02 eV at most). The search can miss a lower path or form. Of 53 routes that a test searched again, twice as hard and with other potentials, 4 ended with a saddle or a resting form over 0.1 eV lower, and 2 with one that much higher, by up to 23% of the barrier. Binding energies are less sure in proportion. The denser mesh moved 7 of them by 0.03 eV on average (9% of their size, and 0.06 eV at most), and the larger cells moved 10 by 0.04 eV (10%, and 0.14 eV at most).", "doubts": ["Some of these results are doubtful; see the notes after them."], "host": {"name": "TiC", "structure": "rock salt", "space_group": "Fm-3m (225)", "r²SCAN lattice constants, Å": [4.328, 4.328, 4.328], "r²SCAN bulk modulus, GPa": 263, "supercell": "128 sites, at least 12.24 Å from their images", "formation energy, eV per atom": {"r²SCAN": -1.04, "PBEsol": -0.93, "RPBE": -0.88, "optB86b-vdW": -0.97}, "r²SCAN mean Bader charges, e": {"Ti": 1.79, "C": -1.79}, "r²SCAN chemical potentials, in eV from the pure elements'": {"Ti-rich (where C vacancies cost nothing)": {"Ti": -1.29, "C": -0.8}, "C-rich": {"Ti": -2.09, "C": 0.0}}}, "values": {"migration barrier, eV": {"r²SCAN": 4.82, "PBEsol": 4.97, "RPBE": 4.63, "optB86b-vdW": 4.69, "HSE06": 5.08}, "vacancy's formation energy, eV": {"against pure Ti": {"r²SCAN": 6.41, "PBEsol": 5.8, "RPBE": 5.31, "optB86b-vdW": 6.28}, "Ti-rich (where C vacancies cost nothing)": {"r²SCAN": 5.12, "PBEsol": 4.61, "RPBE": 4.05, "optB86b-vdW": 5.2}, "C-rich": {"r²SCAN": 4.32, "PBEsol": 3.94, "RPBE": 3.55, "optB86b-vdW": 4.34}}, "activation energy with equilibrium vacancies, eV": {"Ti-rich (where C vacancies cost nothing)": {"r²SCAN": 9.06, "PBEsol": 8.76, "RPBE": 7.85, "optB86b-vdW": 9.03}, "C-rich": {"r²SCAN": 8.26, "PBEsol": 8.09, "RPBE": 7.35, "optB86b-vdW": 8.17}}, "the lone vacancy": "It rebuilds itself, which gains 3.09 eV in r²SCAN with the quicker settings. Empty or shared sites: Ti, C, C. An atom of C lies off the sites, 1.49 Å from an atom of C. An atom of C lies off the sites, 1.49 Å from an atom of C.", "binding energy of the lowest pair, eV": {"r²SCAN": 0.89, "PBEsol": 0.82, "RPBE": 0.83, "optB86b-vdW": 0.85}, "activation energy at a fixed concentration of vacancies, eV": {"r²SCAN": 3.94, "PBEsol": 4.15, "RPBE": 3.8, "optB86b-vdW": 3.83}, "the path's highest hop that moves the guest": {"in which": "an atom of C moves 1.28 Å", "its top over the lowest pair, eV": {"r²SCAN": 3.67, "PBEsol": 4.02, "RPBE": 3.65, "optB86b-vdW": 3.5}}, "directions": "That barrier is for travel in all three dimensions.", "agreement": "r²SCAN, PBEsol, RPBE and optB86b-vdW put the migration barrier from 4.63 to 4.97 eV, a spread of 7% of r²SCAN's value."}, "rates": {"about": "Each is log₁₀ of a rate in s⁻¹, as ν exp(−E/kT) with that functional's energy. ν is 3.8 THz, the frequency in a sine-shaped well of the limiting hop's r²SCAN height, length and mass. That leaves out the entropy and the number of equivalent hops, which can add two or more decades, and an error of 0.1 eV is 0.75 decades at 400 °C.", "one pair's passages over the highest saddle": {"100 °C": {"r²SCAN": -52.5, "PBEsol": -54.5, "RPBE": -50.0, "optB86b-vdW": -50.7}, "400 °C": {"r²SCAN": -23.5, "PBEsol": -24.6, "RPBE": -22.1, "optB86b-vdW": -22.5}, "800 °C": {"r²SCAN": -10.1, "PBEsol": -10.7, "RPBE": -9.2, "optB86b-vdW": -9.4}}}, "the lowest form, in r²SCAN": {"form": "The guest is on a site of Ti, 0.3 Å from its centre. Empty or shared sites: C (2.4 Å from the guest), Ti (3.4 Å from the guest), C (5.1 Å from the guest). An atom of C (3.1 Å from the guest) lies off the sites, 1.48 Å from an atom of C. An atom of C (3.8 Å from the guest) lies off the sites, 1.5 Å from an atom of C.", "guest's nearest atoms' distances, Å": {"C": [1.9, 1.97, 2.03, 2.04, 2.41]}, "guest's Bader charge, e": 2.52, "guest's Bader volume, Å³": 6.3, "guest's moment, μB": 0.0, "relaxation volume, Å³": -3.3, "atoms around the guest (x y z from it, Å)": "C 0.00 0.18 1.89; C 0.00 -1.96 -0.24; C -2.01 0.18 -0.27; C 2.01 0.19 -0.28; C -0.05 2.37 -0.47; Ti 0.01 -2.00 1.93; Ti -2.16 0.17 1.93; Ti 2.17 0.18 1.93; Ti 2.17 -1.99 -0.25; Ti -2.16 -2.01 -0.25; Ti -0.01 2.34 1.94; C -0.52 2.44 -1.87; Ti 0.01 -2.10 -2.41; Ti 2.16 2.35 -0.24; Ti -2.21 2.36 -0.19; Ti -2.23 0.17 -2.39; Ti 2.24 0.17 -2.42"}, "the highest saddle, in r²SCAN": {"on a hop in which": "an atom of Ti moves 2.63 Å", "guest's nearest atoms' distances, Å": {"C": [1.89, 1.95, 2.09, 2.09]}, "guest's Bader charge, e": 2.13, "guest's Bader volume, Å³": 9.1, "guest's moment, μB": 0.0, "relaxation volume, Å³": 2.9, "atoms around the guest (x y z from it, Å)": "C 0.17 -0.01 1.88; C -1.93 -0.01 -0.29; C 0.15 2.06 -0.29; C 0.20 -2.06 -0.30; Ti -1.99 -0.01 1.89; Ti 0.16 2.18 1.90; Ti 0.17 -2.19 1.89; Ti -1.99 2.15 -0.29; Ti -2.00 -2.17 -0.29; Ti 2.33 -0.01 1.98; Ti -2.11 -0.01 -2.43; Ti 2.24 2.34 -0.23; Ti 2.29 -2.30 -0.30; Ti 0.15 2.20 -2.46; Ti 0.21 -2.26 -2.42; Ti 3.35 0.11 -0.96; C -2.00 2.16 1.88; C -1.99 -2.18 1.87"}, "path": {"about": "Energies here are r²SCAN's with the quicker settings, over form A, which is the lowest with the final ones. These hops can be repeated without end, and each round advances the guest by 1.53 Å along [1 -1 0] on average.", "forms": {"A": {"energy, eV": 0.0, "form": "The guest is on a site of Ti, 0.3 Å from its centre. Empty or shared sites: C (2.4 Å from the guest), Ti (3.4 Å from the guest), C (5.1 Å from the guest). An atom of C (3.1 Å from the guest) lies off the sites, 1.48 Å from an atom of C. An atom of C (3.8 Å from the guest) lies off the sites, 1.5 Å from an atom of C."}, "B": {"energy, eV": 0.06, "form": "The guest is on a site of Ti, 0.4 Å from its centre. Empty or shared sites: C (2.5 Å from the guest), C (2.5 Å from the guest), Ti (3.5 Å from the guest). An atom of C (3.9 Å from the guest) lies off the sites, 1.47 Å from an atom of C. An atom of C (3.9 Å from the guest) lies off the sites, 1.48 Å from an atom of C."}, "C": {"energy, eV": 3.78, "form": "The guest is on a site of Ti, 0.4 Å from its centre. Empty or shared sites: C (2.4 Å from the guest), C (2.5 Å from the guest), Ti (3.5 Å from the guest). An atom of C (3.9 Å from the guest) lies off the sites, 1.4 Å from an atom of C. An atom of C (5.6 Å from the guest) lies off the sites, 1.5 Å from an atom of C."}, "D": {"energy, eV": 3.79, "form": "The guest is on a site of Ti, 0.31 Å from its centre. Empty or shared sites: C (2.3 Å from the guest), C (2.4 Å from the guest), Ti (4.5 Å from the guest). An atom of C (3.7 Å from the guest) lies off the sites, 1.49 Å from an atom of C. An atom of C (5.3 Å from the guest) lies off the sites, 1.47 Å from an atom of C."}, "E": {"energy, eV": 1.43, "form": "The guest is on a site of Ti, 0.26 Å from its centre. Empty or shared sites: C (2.4 Å from the guest), Ti (4.6 Å from the guest). An atom of C (5.2 Å from the guest) lies off the sites, 1.49 Å from an atom of C."}, "F": {"energy, eV": 1.11, "form": "The guest is on a site of Ti, 0.19 Å from its centre. Empty or shared sites: C (2.3 Å from the guest), Ti (3.2 Å from the guest). An atom of C (3.2 Å from the guest) lies off the sites, 1.48 Å from an atom of C."}, "G": {"energy, eV": 2.3, "form": "The guest is on a site of Ti, 0.68 Å from its centre. Empty or shared sites: C (2.6 Å from the guest), Ti (3.6 Å from the guest). An atom of C (1.8 Å from the guest) lies off the sites, 1.4 Å from an atom of C."}, "H": {"energy, eV": 3.01, "form": "The guest lies off the sites, 0.75 Å from the nearest. Empty or shared sites: Ti (0.8 Å from the guest), C (1.8 Å from the guest), Ti (3.1 Å from the guest). An atom of C (1.8 Å from the guest) lies off the sites, 1.52 Å from an atom of C."}, "I": {"energy, eV": 3.04, "form": "The guest lies off the sites, 0.91 Å from the nearest. Empty or shared sites: Ti (0.9 Å from the guest), C (1.6 Å from the guest), Ti (2.2 Å from the guest). An atom of C (1.9 Å from the guest) lies off the sites, 1.55 Å from an atom of C."}, "J": {"energy, eV": 1.26, "form": "The guest is on a site of Ti, 0.29 Å from its centre. Empty or shared sites: C (2.4 Å from the guest), Ti (3.2 Å from the guest). An atom of C (4.0 Å from the guest) lies off the sites, 1.49 Å from an atom of C."}}, "hops": [{"from": "A", "to": "B", "in which": "an atom of C moves 2.76 Å", "top, eV": 1.81}, {"from": "B", "to": "C", "in which": "an atom of C moves 2.66 Å", "top, eV": 3.89}, {"from": "C", "to": "D", "in which": "an atom of Ti moves 2.63 Å", "top, eV": 4.79}, {"from": "D", "to": "E", "in which": "an atom of C moves 1.9 Å", "top, eV": 4.75}, {"from": "E", "to": "D", "in which": "an atom of C moves 1.9 Å", "top, eV": 4.75}, {"from": "D", "to": "C", "in which": "an atom of Ti moves 2.63 Å", "top, eV": 4.79}, {"from": "C", "to": "B", "in which": "an atom of C moves 2.66 Å", "top, eV": 3.89}, {"from": "B", "to": "A", "in which": "an atom of C moves 2.76 Å", "top, eV": 1.81}, {"from": "A", "to": "F", "in which": "an atom of C moves 1.97 Å", "top, eV": 2.15}, {"from": "F", "to": "G", "in which": "an atom of C moves 1.63 Å and an atom of C moves 1.45 Å", "top, eV": 3.39}, {"from": "G", "to": "H", "in which": "an atom of C moves 0.89 Å and the guest moves 0.86 Å", "top, eV": 3.14}, {"from": "H", "to": "I", "in which": "an atom of C moves 1.28 Å", "top, eV": 3.71}, {"from": "I", "to": "J", "in which": "the guest moves 2.32 Å", "top, eV": 3.13}, {"from": "J", "to": "F", "in which": "an atom of C moves 1.26 Å", "top, eV": 1.85}, {"from": "F", "to": "A", "in which": "an atom of C moves 1.97 Å", "top, eV": 2.15}]}, "notes_on_the_results": {"doubts": ["A host atom's hop limits the path, and atoms can take wrong sites well under its top. Cycles with two host atoms on wrong sites weren't tried, so the barrier is an upper bound.", "The search stopped with hops still untried that might give a lower path."]}, "run_times": ["r²SCAN relaxation of the perfect supercell, in our DFT code (128 atoms): 61 s on 16 vCPUs (AMD EPYC).", "r²SCAN single points at the full cutoff, on the fine mesh with a search for lower electronic states, and on the coarse mesh, in our DFT code, 8 runs (127 to 128 atoms): 325 to 647 s each on 32 vCPUs (AMD EPYC, AMD EPYC 9755, Intel Xeon).", "single points in PBEsol, RPBE, optB86b-vdW, in our DFT code, 4 runs (127 to 128 atoms): 92 to 1,529 s each on 8 vCPUs (AMD EPYC, Intel Xeon).", "relaxations of a reference crystal or molecule in each functional, in our DFT code, 8 runs (2 to 8 atoms): 4 to 12 s each on 8 vCPUs (AMD EPYC).", "a search for forms and paths with the learned potential PET-OMat-S 1.0, which only proposes structures (127 atoms): 7,772 s on 8 vCPUs (AMD EPYC).", "a stretch of the search for the lowest path, which is many r²SCAN relaxations and elastic bands, in our DFT code, 16 runs (127 atoms): 796 to 3,995 s each on 16 vCPUs (AMD EPYC, Intel Xeon).", "a search for forms and paths with the learned potential PET-MAD-S 1.6, which only proposes structures (127 atoms): 10,378 s on 8 vCPUs (Intel Xeon).", "single points in HSE06, in our DFT code (127 atoms): 36 s on one H100.", "a search for single sites' forms with the learned potential PET-OMat-S 1.0, which only proposes structures, 2 runs (127 to 128 atoms): 144 to 456 s each on 4 vCPUs (AMD EPYC).", "r²SCAN relaxations of one site, in our DFT code, 2 runs (127 to 128 atoms): 192 to 619 s each on 8 vCPUs (AMD EPYC)."]}